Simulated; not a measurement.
{"material": "amorphous La₀.₆Mg₀.₄O₁.₃ on 4H-SiC", "family": "amorphous insulators on GaN and silicon carbide", "design": {"channel": "4H-SiC", "host": "La", "guest": "Mg", "share": 0.4, "nitrogen": 0}, "what": "one cell of amorphous La₀.₆Mg₀.₄O₁.₃", "formula": "La26Mg17O56", "method": "Quenched from the melt with the learned potential PET-MAD, which also gave the vibrations, and relaxed with its cell in r²SCAN (our DFT code). The gap with vibrations is from one snapshot, so its difference from the gap at rest is noisy. A gap is at Γ. It passes over one filled level for every 20 anions, and up to as many empty ones that are spread over fewer than ten atoms. The optical permittivity is from r²SCAN in VASP.", "check_against_measurements": {"summary": "Barriers for holes were compared with 18 photoemission values from three groups, mostly of simple oxides on GaN. A change of insulator within one group's values was 0.63 eV off, against 1.03 eV for predicting no change, but among the metal oxides alone it was hardly better than predicting no change. Barriers for electrons failed the same check (1.6 eV off, no better than no change), and oxynitrides, the interface's own dipole and the other properties are unchecked.", "properties": {"barrier for holes": {"bar": "missed, with an error in a change of 0.63 eV, where 0.5 was allowed and predicting no change gives 1.03", "least_change_taken_as_resolved": "0.65 eV"}}, "failed": {"barrier for electrons": "an error in a change of 1.63 eV, against a bar of 0.50 and 1.60 for predicting no change"}}, "known_limit": "Against 12 measured cases on GaN and SiC, ten of this method's conduction edges were within about 0.8 eV, as often high as low. MgO's was about 3 eV too low, and that of an oxide of Al and Ti 1.5 eV too high. So a change in the barrier for electrons between insulators was no better than predicting none.", "caveats": ["By our own rule, a cell is partly crystallised if its cations' strongest Bragg peak is over half a perfect crystal's. Glassy ones have 0.15 to 0.4 of it, and some lie between.", "The hybrid's gaps of these glasses can miss those of real films by about 2 eV either way. Silica's is 9.9 eV against a measured 8.9 (Afanas'ev and Stesmans, 2000), and MgO's barriers on GaN are 2.3 eV for holes and 0.1 for electrons, against a measured 1.2 and 2.8 (Supardan and colleagues, 2019)."], "quench_ps": 13.8, "partly_crystallised": false, "density_g_cm3": 5.157, "optical_permittivity_zz": 3.754, "gap_ev": {"r2scan": 3.721, "hse06": 4.698, "dielectric_dependent_pbe0": 5.572, "dielectric_dependent_pbe0_with_vibrations": 5.282}, "cations": {"La": {"anions_around": 6.346, "median_bond_angstrom": 2.461}, "Mg": {"anions_around": 4.235, "median_bond_angstrom": 1.983}}, "largest_force_left_ev_angstrom": 0.019, "structure_from_learned_potential": {"lattice_angstrom": [[11.636, 0.0, 0.0], [0.0, 11.636, 0.0], [0.0, 0.0, 11.636]], "sites_fractional": [["La", 0.0064, 0.4569, 0.5781], ["La", 0.0672, 0.4833, 0.2311], ["La", 0.3744, 0.9512, 0.6009], ["Mg", 0.8794, 0.6758, 0.8017], ["Mg", 0.5064, 0.3054, 0.2661], ["O", 0.7123, 0.954, 0.3186], ["O", 0.229, 0.2752, 0.873], ["La", 0.3498, 0.4259, 0.7818], ["O", 0.6809, 0.8154, 0.5309], ["O", 0.3901, 0.9118, 0.4034], ["O", 0.7371, 0.0474, 0.6017], ["O", 0.1612, 0.4847, 0.7284], ["O", 0.0817, 0.2646, 0.6108], ["La", 0.6886, 0.6409, 0.0403], ["O", 0.1815, 0.0723, 0.3599], ["O", 0.3538, 0.6763, 0.4995], ["O", 0.2619, 0.1013, 0.0614], ["O", 0.5126, 0.9277, 0.1728], ["Mg", 0.5356, 0.3967, 0.0126], ["O", 0.8869, 0.1123, 0.4158], ["Mg", 0.4961, 0.337, 0.5549], ["O", 0.5738, 0.3667, 0.4072], ["La", 0.5272, 0.6488, 0.6254], ["O", 0.3735, 0.6262, 0.7632], ["La", 0.0423, 0.8945, 0.7724], ["O", 0.8917, 0.7939, 0.6794], ["La", 0.2102, 0.6673, 0.65], ["La", 0.078, 0.1598, 0.9718], ["O", 0.0944, 0.3475, 0.0806], ["O", 0.6897, 0.4436, 0.9691], ["Mg", 0.4134, 0.8182, 0.1002], ["O", 0.2059, 0.8667, 0.6489], ["O", 0.3827, 0.4663, 0.9759], ["Mg", 0.6341, 0.0382, 0.1883], ["O", 0.9446, 0.1287, 0.1214], ["Mg", 0.795, 0.9442, 0.4759], ["La", 0.8956, 0.1724, 0.7001], ["Mg", 0.404, 0.5742, 0.1107], ["O", 0.2569, 0.8747, 0.1787], ["O", 0.3412, 0.2702, 0.2803], ["La", 0.5578, 0.8038, 0.3475], ["O", 0.7113, 0.6477, 0.721], ["O", 0.8128, 0.7615, 0.9441], ["Mg", 0.215, 0.9364, 0.0345], ["La", 0.8423, 0.9788, 0.0083], ["La", 0.2137, 0.2492, 0.4528], ["La", 0.0458, 0.4631, 0.8946], ["O", 0.3206, 0.1144, 0.6974], ["La", 0.6796, 0.1762, 0.4294], ["O", 0.5314, 0.1757, 0.5593], ["O", 0.4883, 0.2426, 0.968], ["La", 0.7008, 0.8844, 0.7352], ["O", 0.9099, 0.8757, 0.1594], ["O", 0.4085, 0.6952, 0.239], ["O", 0.0462, 0.6925, 0.8626], ["O", 0.1107, 0.6193, 0.4853], ["O", 0.7114, 0.2352, 0.7829], ["La", 0.8375, 0.3035, 0.0832], ["La", 0.3587, 0.053, 0.2544], ["Mg", 0.7979, 0.7018, 0.5751], ["O", 0.4955, 0.6947, 0.0086], ["O", 0.5161, 0.448, 0.1744], ["O", 0.0594, 0.9354, 0.9766], ["O", 0.8231, 0.3424, 0.2776], ["O", 0.9334, 0.2897, 0.8944], ["La", 0.0066, 0.733, 0.0584], ["Mg", 0.9145, 0.2774, 0.4061], ["La", 0.2444, 0.762, 0.3386], ["Mg", 0.6185, 0.1333, 0.6891], ["O", 0.3405, 0.3915, 0.5282], ["O", 0.836, 0.3268, 0.553], ["O", 0.0679, 0.0932, 0.7812], ["Mg", 0.9855, 0.6968, 0.4094], ["O", 0.7113, 0.126, 0.0594], ["O", 0.938, 0.5392, 0.0672], ["O", 0.7177, 0.6885, 0.2336], ["O", 0.9186, 0.8495, 0.406], ["O", 0.2635, 0.507, 0.2037], ["La", 0.2918, 0.3232, 0.0872], ["La", 0.0016, 0.0173, 0.2904], ["La", 0.386, 0.085, 0.887], ["Mg", 0.4219, 0.7578, 0.8615], ["O", 0.8638, 0.5931, 0.4669], ["O", 0.8552, 0.9982, 0.8155], ["O", 0.345, 0.8832, 0.9456], ["O", 0.5737, 0.0441, 0.8231], ["O", 0.9095, 0.5117, 0.7548], ["O", 0.0593, 0.3584, 0.3888], ["La", 0.3965, 0.5132, 0.3743], ["La", 0.7246, 0.4319, 0.7622], ["O", 0.0619, 0.6867, 0.2557], ["La", 0.7197, 0.5079, 0.3541], ["Mg", 0.8126, 0.8201, 0.2762], ["Mg", 0.1808, 0.1986, 0.7265], ["Mg", 0.6341, 0.1704, 0.9192], ["O", 0.5563, 0.1515, 0.2751], ["O", 0.5696, 0.6084, 0.4285], ["O", 0.493, 0.831, 0.7194], ["O", 0.5372, 0.4409, 0.6823]]}, "structure_after_r2scan": {"lattice_angstrom": [[11.908, -0.143, -0.037], [-0.143, 11.671, 0.027], [-0.037, 0.027, 11.402]], "sites_fractional": [["La", 0.0059, 0.4588, 0.5767], ["La", 0.0721, 0.4856, 0.2287], ["La", 0.3792, 0.9592, 0.6064], ["Mg", 0.8783, 0.674, 0.7977], ["Mg", 0.5072, 0.303, 0.2666], ["O", 0.7118, 0.9539, 0.3158], ["O", 0.2315, 0.2766, 0.8738], ["La", 0.3458, 0.4272, 0.775], ["O", 0.6837, 0.8164, 0.5294], ["O", 0.3931, 0.9111, 0.4094], ["O", 0.7379, 0.0481, 0.6037], ["O", 0.1587, 0.4896, 0.7273], ["O", 0.079, 0.2681, 0.6115], ["La", 0.681, 0.6438, 0.0305], ["O", 0.1817, 0.072, 0.3612], ["O", 0.3543, 0.6665, 0.4983], ["O", 0.2627, 0.1004, 0.0612], ["O", 0.5096, 0.9306, 0.1731], ["Mg", 0.5368, 0.3969, 0.0112], ["O", 0.8889, 0.1096, 0.4209], ["Mg", 0.4926, 0.3269, 0.558], ["O", 0.5739, 0.3656, 0.411], ["La", 0.5286, 0.6461, 0.6277], ["O", 0.3729, 0.6268, 0.7638], ["La", 0.0415, 0.8952, 0.7699], ["O", 0.8901, 0.7958, 0.6764], ["La", 0.2141, 0.6717, 0.6515], ["La", 0.08, 0.1594, 0.9767], ["O", 0.1027, 0.35, 0.0804], ["O", 0.6889, 0.4452, 0.9685], ["Mg", 0.4129, 0.8201, 0.0985], ["O", 0.2121, 0.8708, 0.6577], ["O", 0.3887, 0.4654, 0.9734], ["Mg", 0.6312, 0.0396, 0.1889], ["O", 0.9442, 0.1301, 0.1248], ["Mg", 0.7957, 0.9482, 0.4754], ["La", 0.8958, 0.1731, 0.7027], ["Mg", 0.4084, 0.5759, 0.1082], ["O", 0.2621, 0.873, 0.1786], ["O", 0.3447, 0.2695, 0.2833], ["La", 0.5564, 0.8055, 0.3477], ["O", 0.7124, 0.6442, 0.7186], ["O", 0.809, 0.7642, 0.9393], ["Mg", 0.2169, 0.9351, 0.033], ["La", 0.8418, 0.9819, 0.0109], ["La", 0.2084, 0.2503, 0.4517], ["La", 0.0438, 0.4643, 0.8953], ["O", 0.3175, 0.1268, 0.6902], ["La", 0.6809, 0.1795, 0.4302], ["O", 0.5343, 0.1683, 0.5612], ["O", 0.4894, 0.2399, 0.9766], ["La", 0.7044, 0.8806, 0.7341], ["O", 0.9079, 0.8761, 0.1615], ["O", 0.4123, 0.6959, 0.2369], ["O", 0.0418, 0.6944, 0.8612], ["O", 0.1053, 0.6235, 0.4883], ["O", 0.7127, 0.2334, 0.7895], ["La", 0.8356, 0.2986, 0.0817], ["La", 0.3594, 0.0513, 0.2575], ["Mg", 0.798, 0.7034, 0.5675], ["O", 0.4945, 0.6994, 0.005], ["O", 0.5169, 0.4494, 0.1765], ["O", 0.0619, 0.9338, 0.9792], ["O", 0.8109, 0.3352, 0.2803], ["O", 0.9371, 0.2845, 0.897], ["La", 0.9995, 0.7359, 0.0581], ["Mg", 0.9118, 0.2761, 0.4058], ["La", 0.2492, 0.7539, 0.3358], ["Mg", 0.6233, 0.1297, 0.6922], ["O", 0.341, 0.3837, 0.5328], ["O", 0.8337, 0.325, 0.5556], ["O", 0.0679, 0.0933, 0.7826], ["Mg", 0.9848, 0.6996, 0.4067], ["O", 0.7128, 0.1254, 0.0616], ["O", 0.9458, 0.535, 0.0677], ["O", 0.7146, 0.6887, 0.2261], ["O", 0.9137, 0.8486, 0.4077], ["O", 0.2672, 0.5103, 0.2067], ["La", 0.2948, 0.3261, 0.0874], ["La", 0.0018, 0.0148, 0.2969], ["La", 0.3836, 0.0903, 0.8863], ["Mg", 0.4223, 0.7629, 0.8585], ["O", 0.8615, 0.593, 0.4589], ["O", 0.8566, 0.9993, 0.8161], ["O", 0.3443, 0.8862, 0.9412], ["O", 0.5656, 0.0439, 0.825], ["O", 0.9075, 0.51, 0.7534], ["O", 0.0546, 0.358, 0.3853], ["La", 0.4022, 0.5082, 0.3744], ["La", 0.7242, 0.428, 0.7545], ["O", 0.0654, 0.6899, 0.2532], ["La", 0.7154, 0.5074, 0.3471], ["Mg", 0.8068, 0.8203, 0.2766], ["Mg", 0.1782, 0.2004, 0.7263], ["Mg", 0.629, 0.1683, 0.9241], ["O", 0.5558, 0.1507, 0.2772], ["O", 0.5727, 0.6085, 0.4284], ["O", 0.4995, 0.8283, 0.7163], ["O", 0.5351, 0.4364, 0.6854]]}, "run_times": ["r²SCAN and HSE06 on the channel's crystal in our DFT code (8 atoms): 8 s on 16 vCPUs (Intel Xeon).", "melt, quench and vibrations of the glass with PET-MAD, 6 runs (99 atoms): 1,630 to 2,164 s each on 4 vCPUs (AMD EPYC).", "r²SCAN relaxation of the glass in our DFT code, 6 runs (99 atoms): 138 to 864 s each on 16 vCPUs (AMD EPYC, Intel Xeon).", "levels of the glass in our DFT code, once with HSE06 and twice with dielectric-dependent PBE0, 6 runs (99 atoms): 284 to 482 s each on 16 vCPUs (AMD EPYC, Intel Xeon).", "melt and quench of the insulator on the channel with PET-MAD, 10 runs (272 atoms): 748 to 1,595 s each on 16 vCPUs (AMD EPYC, Intel Xeon).", "r²SCAN relaxation of the stack in our DFT code, 10 runs (368 atoms): 247 to 835 s each on 16 vCPUs (AMD EPYC, Intel Xeon)."]}